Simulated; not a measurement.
{"formula": "CaAgSn", "space_group": "Imm2", "property": "Mössbauer parameters", "of": {"nucleus": "119Sn"}, "method": {"name": "r²SCAN", "program": "dft", "known_error": "In our tests its isomer shifts missed 27 measured ones by 0.12 mm/s on average, and its splittings were typically a quarter off, and too large for tin(II)."}, "notes": ["The parameters are for atoms at rest. Velocities are for the γ ray of 23.87 keV. The splitting has the sign of eQVzz, for the excited level's tabulated quadrupole moment Q of −132 mb (Stone, IAEA, INDC(NDS)-0833, 2021). A site's number counts its element's sites in the structure's order.", "The isomer shift is against CaSnO₃ or SnO₂, from the density at the nucleus by a straight line that is fitted to the measured shifts of 27 sites. How well it ranks similar crystals hasn't been tested.", "Spin–orbit coupling is left out, which can move the gradients at and beside Sn. In our tests it moved some heavy elements' by next to nothing, and Bi's in Bi₂Se₃ by over half."], "structure": {"cell": {"a": 4.805, "b": 22.199, "c": 8.311}, "sites": [["Ca", "2a", 0, 0, 0], ["Ca", "2b", 0, 0.5, 0.0282], ["Ca", "4d", 0, 0.1656, 0.0328], ["Ca", "4d", 0, 0.3343, 0.9948], ["Ag", "4d", 0, 0.08, 0.3469], ["Ag", "4d", 0, 0.2432, 0.6796], ["Ag", "4d", 0, 0.3966, 0.3442], ["Sn", "4d", 0, 0.0761, 0.6815], ["Sn", "4d", 0, 0.2593, 0.3476], ["Sn", "4d", 0, 0.4307, 0.6759]], "relaxed_in": "r²SCAN", "starting_structure": "a calculated one from the Alexandria database"}, "values": {"sites": {"Sn1": {"isomer_shift_mm_per_s": 1.94, "quadrupole_splitting_mm_per_s": -1.62, "Vzz_1e21_V_per_m2": 19.5, "asymmetry": 0.02, "Vzz_axis": "along b"}, "Sn2": {"isomer_shift_mm_per_s": 1.79, "quadrupole_splitting_mm_per_s": -0.18, "Vzz_1e21_V_per_m2": 2.05, "asymmetry": 0.63, "Vzz_axis": "at 47° to its shortest bond (to Ag)"}, "Sn3": {"isomer_shift_mm_per_s": 1.88, "quadrupole_splitting_mm_per_s": -1.25, "Vzz_1e21_V_per_m2": 15.0, "asymmetry": 0.01, "Vzz_axis": "along b (towards a neighbouring Sn)"}}, "mean_isomer_shift_mm_per_s": 1.87}, "ground_state": {"method": "r²SCAN", "program": "dft", "energy_above_hull_meV_per_atom": 0, "magnetic_order": "none"}, "notes_on_the_results": {"notes": ["At Sn2, a coarser mesh of k-points changes the quadrupole splitting by 0.02 mm/s.", "By Löwdin's projections, Sn1's valence shell holds 1.49 s and 3.32 p electrons, of which the p orbital along the axis of Vzz holds 0.91 electrons, and the two across it 1.20 each on average; Sn2's valence shell holds 1.49 s and 3.57 p electrons, of which the p orbital along the axis of Vzz holds 1.20 electrons, and the two across it 1.19 each on average; Sn3's valence shell holds 1.46 s and 3.34 p electrons, of which the p orbital along the axis of Vzz holds 0.93 electrons, and the two across it 1.20 each on average. These counts move charge from anions to cations, so they compare only between sites with like neighbours, and to about 0.03 electron. In our tests such counts followed large changes of a gradient, but not always those of about 10%. In a few test crystals an s electron was worth about +3.6 mm/s of shift, and a p electron −0.4."]}, "run_times": {"this_property": ["r²SCAN single point with electric field gradients, 2 runs (18 atoms): 57 s (240 k-points) and 1.8 min (480 k-points) on 16 vCPUs (Intel Xeon).", "r²SCAN single point (18 atoms, 240 k-points): 53 s on 16 vCPUs (Intel Xeon).", "Together these used 58 vCPU-minutes."]}}